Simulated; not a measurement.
{"formula": "Mg2Fe3Ge", "space_group": "P6_3/mmc", "property": "plasma frequency and Fermi velocity", "method": {"name": "r²SCAN", "program": "The DFT code and BoltzTraP2 26.3.1", "known_error": "In our tests on 28 metals, its plasma frequencies missed the measured ones by 13% in the median and were mostly too high, most of all in the magnets Fe and FeSn, at 1.7 and 2.6 times the measured."}, "notes": ["BoltzTraP2 interpolated the bands from 105 irreducible k-points. The sums over the Fermi surface are at 300 K, without spin–orbit coupling. The plasma frequency is Drude's, unscreened. All electrons are taken to have one mean free path λ, which isn't calculated. Correlations that make electrons heavier are left out.", "These are the figures of the magnetic order that is given, and can change much with that order.", "The remaining notes are on the crystal's structure and ground state.", "r²SCAN puts the magnetic metals Cr, Fe and Co too low in energy beside many of their compounds, so one that has been made can seem unstable, most of all where that element is among its competing phases.", "r²SCAN can give a metal moments that are too large, or that the real one lacks, and can choose the wrong order."], "structure": {"cell": {"a": 5.05, "c": 8.157}, "sites": [["Mg", "4f", "1/3", "2/3", 0.0626], ["Fe", "6h", 0.8344, 0.6688, 0.25], ["Ge", "2a", 0, 0, 0]], "relaxed_in": "r²SCAN", "starting_structure": "a calculated one from the Alexandria database"}, "values": {"plasma_frequency_eV": 1.39, "rms_fermi_velocity_1e5_m_per_s": 1.47, "resistivity_times_mean_free_path_1e-16_ohm_m2": 40.6, "lowest_plasma_frequency_eV": 1.23, "highest_plasma_frequency_eV": 1.46, "resistivity_times_mean_free_path_along_best_axis_1e-16_ohm_m2": 36.1, "resistivity_times_mean_free_path_along_worst_axis_1e-16_ohm_m2": 54.2}, "ground_state": {"method": "r²SCAN", "program": "dft", "energy_above_hull_meV_per_atom": 146, "magnetic_order": "antiferromagnetic"}, "notes_on_the_results": {"notes": ["The plasma frequency is 1.46 eV in the ab plane and 1.23 along c, with a root mean square of 1.39. On their own k-mesh, these sums have 0.51 states per eV and atom at the Fermi level.", "The resistivity times λ is 36.1 × 10⁻¹⁶ Ω m² in the ab plane and 54.2 along c, with a harmonic mean of 40.6."]}, "run_times": {"this_property": ["r²SCAN single point with band energies, 3 runs (12 atoms, 600 k-points, spin-polarised): from 27 s (bands at 105 k-points) to 60 s (bands at 320 k-points) on 16 vCPUs (Intel Xeon), summing to 1.9 min.", "BoltzTraP2, band interpolation and Boltzmann transport, 2 runs (12 atoms, 10 bands): 4 s (48 irreducible k-points) and 4 s (105 irreducible k-points) on 4 vCPUs (Intel Xeon).", "Together these used 31 vCPU-minutes."]}}